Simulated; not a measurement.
{"formula": "Sc2Te3", "space_group": "P-31c", "property": "band gap", "method": {"name": "HSE06, without phonons or spin–orbit coupling, but for the values that name the coupling", "program": "dft"}, "notes": ["HSE06's band edges were sought on its k-mesh, at points where the ground state's bands lie at or near their edges, and where its own levels pointed to a narrower gap. So a place that symmetry doesn't fix is usually taken from those bands, and is only rough.", "The change that spin–orbit coupling makes to the gap is from HSE06 made self-consistent with it.", "In our tests on 16 gaps under 4 eV, HSE06 with the coupling was 0.2 eV narrower than measured on average, and it can be 1 eV narrower in an ionic crystal.", "Coordinates of k are in the reciprocal axes of the conventional cell.", "The remaining notes are on the crystal's structure and ground state.", "The ground state's band edges weren't searched for again with spin–orbit coupling, so its gap with that may be too wide. The ground state's two gaps alone don't show whether spin–orbit coupling has inverted the bands."], "structure": {"cell": {"a": 7.139, "c": 13.571}, "sites": [["Sc", "2b", 0, 0, 0], ["Sc", "2c", "1/3", "2/3", 0.25], ["Sc", "4f", "1/3", "2/3", 0.5077], ["Te", "12i", 0.0058, 0.3346, 0.1251]], "relaxed_in": "r²SCAN+rVV10", "starting_structure": "a calculated one from the Open Quantum Materials Database"}, "values": {"band_gap_eV": 0.88, "gap_type": "indirect", "valence_top_at": "Γ", "conduction_bottom_at": "near k = (0.33, 0.33, 0.47)", "least_direct_gap_eV": 1.04, "least_direct_gap_at": "Γ", "band_gap_with_spin_orbit_eV": 0.54, "least_direct_gap_with_spin_orbit_eV": 0.7}, "ground_state": {"method": "r²SCAN+rVV10", "program": "dft", "energy_above_hull_meV_per_atom": 0, "band_gap_eV": 0.47, "band_gap_with_spin_orbit_eV": 0.17, "magnetic_order": "none"}, "notes_on_the_results": {"on_the_method": {"known_error": "In our tests on 27 semiconductors to which it gave under 1 eV, HSE06 missed the measured gap by 0.2 eV on average."}}, "run_times": {"this_property": ["HSE06 single point with band energies (20 atoms, 32 k-points, bands at 1 k-point): 47 s on 32 vCPUs (AMD EPYC).", "HSE06 single point with band energies, 3 runs (20 atoms): from 44 s (18 k-points, bands at 2 k-points) to 61 s (12 k-points, bands at 3 k-points) on 16 vCPUs (AMD EPYC), summing to 2.6 min.", "HSE06+SOC single point (20 atoms, 18 k-points): 5.5 min on 32 vCPUs (Intel Xeon).", "HSE06+SOC single point with band energies, 2 runs (20 atoms, 18 k-points): 4.0 min (bands at 1 k-point) and 5.3 min (bands at 3 k-points) on 32 vCPUs (AMD EPYC).", "Together these used 9.0 vCPU-hours."]}}